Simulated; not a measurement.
{"formula": "AgIn5Te8", "space_group": "P-42m", "property": "electric field gradients and quadrupole couplings", "method": {"name": "r²SCAN+rVV10", "program": "dft", "known_error": "In our tests on 74 crystals, 83 quadrupole couplings of various elements lay typically 10% from the measured ones, and within 25% four times in five, though small ones can be far off."}, "notes": ["The gradients are for atoms at rest. Vzz is the tensor's principal value of largest size. A coupling is the size of eQVzz/h, for the isotope's tabulated quadrupole moment Q (Stone, IAEA, INDC(NDS)-0833, 2021). A site's number counts its element's sites in the structure's order.", "Spin–orbit coupling is left out, which can move the gradients at and beside In and Te. In our tests it moved some heavy elements' by next to nothing, and Bi's in Bi₂Se₃ by over half.", "The remaining notes are on the crystal's structure and ground state.", "r²SCAN+rVV10 puts Cu's and Ag's filled d levels too high, so such a compound's gap is typically 0.6 to 1.1 eV too narrow, and can close.", "With spin–orbit coupling a gap in r²SCAN+rVV10 is usually too narrow, so it needn't be nearer the real one than the gap without."], "caution": "Some of these results are doubtful; see the notes after them.", "structure": {"cell": {"a": 6.23, "c": 12.595}, "sites": [["Ag", "1a", 0, 0, 0], ["In", "1b", 0.5, 0.5, 0.5], ["In", "4m", 0, 0.5, 0.244], ["Te", "4n", 0.2232, 0.2232, 0.3877], ["Te", "4n", 0.2727, 0.2727, 0.8883]], "relaxed_in": "r²SCAN+rVV10", "starting_structure": "a calculated one from the Materials Project"}, "values": {"sites": {"Ag": {"Vzz_1e21_V_per_m2": -0.193, "asymmetry": 0.0}, "In1": {"Vzz_1e21_V_per_m2": 1.89, "asymmetry": 0.0, "Vzz_axis": "along c", "isotope": "115In", "quadrupole_coupling_size_MHz": 35.3, "highest_NQR_line_MHz": 5.88}, "In2": {"Vzz_1e21_V_per_m2": -6.17, "asymmetry": 0.95, "Vzz_axis": "at right angles to c", "isotope": "115In", "quadrupole_coupling_size_MHz": 115, "highest_NQR_line_MHz": 17.7}, "Te1": {"Vzz_1e21_V_per_m2": -21.8, "asymmetry": 0.45}, "Te2": {"Vzz_1e21_V_per_m2": -38.8, "asymmetry": 0.41}}}, "ground_state": {"method": "r²SCAN+rVV10", "program": "dft", "energy_above_hull_meV_per_atom": 0, "magnetic_order": "none"}, "notes_on_the_results": {"notes": ["By Löwdin's projections, In1's p orbital along the axis of Vzz holds 0.56 electrons, and the two across it 0.58 each on average; In2's p orbital along the axis of Vzz holds 0.60 electrons, and the two across it 0.57 each on average. These counts move charge from anions to cations, so they compare only between sites with like neighbours, and to about 0.03 electron. In our tests an imbalance of under 0.2 electron followed the gradient poorly.", "Where the asymmetry is near 1, Vzz's sign and axis say little."]}, "run_times": {"this_property": ["r²SCAN+rVV10 single point with electric field gradients (14 atoms, 72 k-points): 33 s on 4 vCPUs (AMD EPYC).", "r²SCAN+rVV10 single point (14 atoms, 72 k-points): 50 s on 4 vCPUs (AMD EPYC).", "Together these used 5.5 vCPU-minutes."]}}